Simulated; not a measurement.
{"formula": "SrCaF4", "space_group": "R-3m", "property": "point defect", "of": {"defect": "Y on Ca's site"}, "method": {"name": "r²SCAN supercell at one k-point, searched from several starting structures in PBEsol, corrected for its size, and set against HSE06's band edges", "program": "VASP 6.6.1, with our DFT code for the band edges and the permittivity, and pydefect 0.10.1 for the correction"}, "notes": ["Charges from +1 to −1 were calculated, in a supercell of 66 atoms whose images lie 10.5 Å apart. There, at one mean-value k-point, away from Γ, VASP relaxed eleven defect structures with PBEsol, and then, with r²SCAN, the best at each charge that the defect held. A relaxation stops, often at its first step in the second functional, once it is predicted to gain under 4 meV more in the first or 8 meV in the second, and that gain is counted. One that runs out of steps may have up to 50 meV left. The size correction (after Kumagai and Oba) uses a static permittivity of 6.8 to 7.6 by axis.", "Only the nearest neighbours are listed, so longer bonds may be left out. Where Y has a partly filled d shell, its levels are less sure, since r²SCAN misplaces such a shell. HSE06 often makes so wide a gap too narrow, by a few tenths of an eV or, in the widest, by over 2 eV, so levels may lie further from one edge or both than is given, and one just inside the true gap may be missed. The edges' error also passes into the formation energies of charged states, and of those with a shallow or localised carrier.", "The remaining notes are on the crystal's structure and ground state.", "The gap of a halide in r²SCAN is typically 25 to 35% too narrow, by our tests."], "caution": "Some of these results are doubtful; see the notes after them.", "values": {"host_band_gap_eV": 9.04, "stable_charges": [1, 0], "further_charges_may_be_stable": true, "transition_levels": [{"charges": "+1/0", "above_valence_band_eV": null, "below_conduction_band_eV": null}], "formation_energy_with_fermi_level_at_valence_band_top_eV": {"+1": -7.33, "0": null}, "formation_energy_with_fermi_level_in_mid_gap_eV": -2.81, "growth_for_these_energies": {"favours_the_defect": "most", "chemical_potentials_from_elements_at_0_K_eV": {"Y": 0.0, "Ca": -0.64}, "in_equilibrium_with": ["the phases into which the crystal would decompose, in its place", "elemental Y", "solid CaF₂ from the Materials Project", "solid SrF₂ from the Materials Project", "solid Sr₄Y₃F₁₇ (structure by analogy)"]}, "unpaired_electrons": {"+1": 0, "0": 1}}, "structure": {"cell": {"a": 3.979, "c": 19.408}, "sites": [["Sr", "3a", 0, 0, 0], ["Ca", "3b", 0, 0, 0.5], ["F", "6c", 0, 0, 0.1292], ["F", "6c", 0, 0, 0.3794]], "relaxed_in": "r²SCAN", "starting_structure": "a calculated one from the Alexandria database"}, "ground_state": {"method": "r²SCAN", "program": "our DFT code", "energy_above_hull_meV_per_atom": 15, "magnetic_order": "none"}, "notes_on_the_results": {"notes": ["Aligned by the mean electrostatic potential, HSE06's valence-band top lies 1.04 eV below r²SCAN's, and its conduction-band bottom 0.37 eV above r²SCAN's, whose gap is 7.62 eV with the supercell's settings. Unless it is said below, a deep level stays put while those edges move, so its depth changes by that edge's shift.", "It isn't known whether the defect can turn negative.", "At a charge of +1, it has 8 F at 2.30 Å, where Ca had 8 F at 2.34 to 2.41 Å. At a charge of 0 the defect has the localised electron. 88% of its orbital is on one Y. The Y's 8 bonds to F, of 2.30 Å, lengthen by between 0.11 and 0.14 Å.", "These energies put the crystal 15 meV per atom above its competing phases of other formulas, which is within the functional's error, so it is taken as level with them, which narrows the chemical potentials' range or fixes them.", "The following capture's numbers are only for information, and aren't settled, since the energy of one of its two charges isn't. At a charge of 0 the defect can capture a hole from the valence-band top, which frees 7.63 eV. The atoms then move, by 2.1 amu^½ Å in mass-weighted distance, and give 1.58 eV to phonons, so the emission peaks at 6.05 eV. Of that relaxation, 0.67 eV is the correction for the cell's size, mostly for the ions' polarisation beyond it. The motion and its forces are only those within the cell. By the forces that set off that motion, the phonons' mean energy is 46 meV, and so the Huang–Rhys factor is 34. That makes the band 0.64 eV wide at half its height in the cold, and 0.75 eV at 300 K. The two states' parabolas cross 5.8 eV up, which is the classical barrier to capture without light. Any error in HSE06's gap passes into these energies.", "At a charge of 0 the electron settles deeply on Y, whose empty d levels r²SCAN may put far too low, so that charge's energy and levels aren't settled.", "These numbers aren't settled, and are only for information. With the Fermi level at the valence-band top, the formation energy came out at 0.30 eV at a charge of 0. A localised carrier's energy is from an orbital of the distorted cell without it, and moves with its band edge from r²SCAN to HSE06. Counted from the valence-band top, the runs put the level (+1/0) at 7.63 eV.", "With the Fermi level at the valence-band top, the formation energy is 10.35 eV at a charge of −1. By these runs that charge is never stable, and in a larger cell the defect may not keep it.", "F₂ is taken as no richer than at 1000 K and 1 bar, and all else is at 0 K. With the Fermi level less than 7.33 eV above the valence-band top its energy is below zero, so it would form until it had pushed the Fermi level back.", "Another form of this crystal is 1 meV per atom lower, so this one may be unstable to a distortion that this supercell can't hold."], "on_the_method": {"known_error": "Twenty donors' levels were 0.15 eV from measured ones on average, but the seven deeper than 0.1 eV were 0.4 off and the worst 1.4; formation energies were 0.5 eV off for Schottky and Frenkel pairs, nearly all in halides, and a like calculation of neutral oxygen vacancies was 0.8 eV off."}}, "run_times": {"this_property": ["Our DFT code, r²SCAN single point (6 atoms, 108 k-points): 5 s on 4 vCPUs (Intel Xeon).", "Our DFT code, HSE06 single point with band energies (6 atoms, 64 k-points, bands at 1 k-point): 9 s on 16 vCPUs (AMD EPYC).", "Our DFT code, r²SCAN single point with band energies (6 atoms, 256 k-points, bands at 4 k-points): 8 s on 4 vCPUs (Intel Xeon).", "Our DFT code, r²SCAN DFPT Γ-point phonons, permittivity and Born charges with their ground state (6 atoms, 108 k-points, further k-points of its own for the field's response): 30 s on 4 vCPUs (Intel Xeon).", "pydefect, finite-size charge corrections, 15 runs: 2 to 3 s each on 4 vCPUs (AMD EPYC), summing to 40 s.", "Its runs, timed or not, include those on the perfect crystal, and any on an element, but not those behind its hull of competing phases."]}}